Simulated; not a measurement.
{"formula": "IrWTe4", "space_group": "Cm", "property": "Bader charges", "method": {"name": "r²SCAN+rVV10, with Bader's analysis of the density", "program": "our DFT code", "known_error": "In our tests on over 100 crystals, our DFT code's and VASP's mean charges of an element differed by 0.01 e in the median, and by about 0.3 e at most, in perchlorates, where our DFT code's match a calculation with all the electrons."}, "notes": ["Sites are numbered by element in the order of the structure's list, and are given only where an element's atoms differ by 0.05 e or more.", "A Bader charge is not an oxidation state: in a salt it's usually smaller, and in an alloy it also counts how the atoms share the space.", "Our own script averages the atoms' charges, and gives any maximum of the density on a bond between two like atoms of a non-metal or metalloid to those atoms.", "The values leave out spin–orbit coupling.", "The remaining notes are on the crystal's structure and ground state.", "The ground state's two gaps alone don't show whether spin–orbit coupling has inverted the bands.", "Without a U, the gap in r²SCAN+rVV10 of a compound with moments on an open d shell can be several times too narrow.", "With spin–orbit coupling a gap in r²SCAN+rVV10 is usually too narrow, unless the bands are inverted, so it needn't be nearer the real one than the gap without.", "The magnetic orders were compared without spin–orbit coupling, which is strong on W, and can change which is lowest.", "r²SCAN+rVV10 can choose the wrong magnetic order, or give one to a crystal that really has none."], "caution": "The crystal's structure or ground state is in some doubt; see the notes after the results.", "structure": {"cell": {"a": 13.766, "b": 3.792, "c": 6.224, "beta": 102.04}, "sites": [["Ir", "2a", 0, 0, 0], ["W", "2a", 0.4932, 0, 0.6096], ["Te", "2a", 0.1003, 0, 0.4264], ["Te", "2a", 0.3988, 0, 0.1587], ["Te", "2a", 0.6356, 0, 0.9555], ["Te", "2a", 0.855, 0, 0.6436]], "relaxed_in": "r²SCAN+rVV10", "starting_structure": "a calculated one from the Alexandria database"}, "values": {"mean_charges_e": {"Ir": -0.45, "W": 0.88, "Te": -0.11}, "charges_of_unlike_sites_e": {"Te1": -0.19, "Te2": 0.03, "Te3": -0.06, "Te4": -0.21}, "mean_basin_volumes_Å3": {"Ir": 19.1, "W": 16.2, "Te": 30.9}}, "ground_state": {"method": "r²SCAN+rVV10", "program": "our DFT code", "energy_above_hull_meV_per_atom": 90, "magnetic_order": "antiferromagnetic"}, "notes_on_the_results": {"notes": ["The remaining notes are on the crystal's structure and ground state.", "Against the structure on which the magnetic orders were first compared, the lowest one's relaxation strains the crystal by up to 1.7%."]}, "run_times": {"this_property": ["Our DFT code, r²SCAN+rVV10 single point with Bader charges (12 atoms, 320 k-points, spin-polarised): 3.4 min on 16 vCPUs (Intel Xeon)."]}}